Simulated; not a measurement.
{"formula": "CaMo5O8", "space_group": "P2_1/c", "property": "electric field gradients and quadrupole couplings", "method": {"name": "r²SCAN+U (U = 2.7 eV on Mo)", "program": "our DFT code", "known_error": "In our tests on 74 crystals, none a known magnet or with a U, 83 quadrupole couplings lay typically 10% from the measured ones, but small ones can be far off, and in four salts with nearly degenerate d orbitals Fe's Mössbauer splittings were mostly 1.6 to 3 times too large."}, "notes": ["The gradients are for atoms at rest. Vzz is the tensor's principal value of largest size. A coupling is the size of eQVzz/h, for the isotope's tabulated quadrupole moment Q (Stone, IAEA, INDC(NDS)-0833, 2021). A site's number counts its element's sites in the structure's order.", "The gradients are those of the magnetic state, whose order, uneven filling of the orbitals or slight distortion can give a site a gradient or an asymmetry that the structure's symmetry forbids. Where it makes a site's atoms differ, the largest is given. An NQR line leaves out the hyperfine field of that order, which would split it.", "The remaining notes are on the crystal's structure and ground state.", "In r²SCAN+U, our DFT code puts Mo₂O₃, of which our lists have no measured sample, 0.2 eV per Mo below a mixture of Mo and MoO₂, with the metal at its fitted energy. VASP, whose U acts on other orbitals, puts it 0.1 eV above. So the energy of a reaction in which trivalent Mo changes its valence is unsure by a few tenths of an eV per Mo, which can bear on the energy above the hull.", "The gap in r²SCAN+U may be too narrow, but a U on Mo or W can also open a gap in a crystal that is really a metal.", "r²SCAN+U can choose the wrong magnetic order, or give one to a crystal that really has none."], "caution": "Some of these results are doubtful; see the notes after them.", "structure": {"cell": {"a": 7.969, "b": 9.184, "c": 10.298, "beta": 110.03}, "sites": [["Ca", "4e", 0.2265, 0.0234, 0.4899], ["Mo", "4e", 0.1206, 0.6372, 0.4868], ["Mo", "4e", 0.0974, 0.119, 0.8049], ["Mo", "4e", 0.3021, 0.6409, 0.294], ["Mo", "4e", 0.3059, 0.1223, 0.1207], ["Mo", "4e", 0.5113, 0.6321, 0.5881], ["O", "4e", 0.0946, 0.5114, 0.157], ["O", "4e", 0.0925, 0.2598, 0.4788], ["O", "4e", 0.1221, 0.7133, 0.8374], ["O", "4e", 0.0852, 0.0019, 0.1433], ["O", "4e", 0.2745, 0.2398, 0.2867], ["O", "4e", 0.3182, 0.7391, 0.1166], ["O", "4e", 0.4764, -0.0005, 0.7465], ["O", "4e", 0.4765, 0.2363, 0.5743]], "relaxed_in": "r²SCAN+U (U = 2.7 eV on Mo)", "starting_structure": "a calculated one from the Open Quantum Materials Database"}, "values": {"sites": {"Ca": {"Vzz_1e21_V_per_m2": 1.06, "asymmetry": 0.73, "isotope": "43Ca", "quadrupole_coupling_size_MHz": 1.04, "highest_NQR_line_MHz": 0.211}, "Mo1": {"Vzz_1e21_V_per_m2": 4.26, "asymmetry": 0.88, "isotope": "95Mo", "quadrupole_coupling_size_MHz": 2.27, "highest_NQR_line_MHz": 0.612}, "Mo2": {"Vzz_1e21_V_per_m2": -9.08, "asymmetry": 0.65, "isotope": "95Mo", "quadrupole_coupling_size_MHz": 4.83, "highest_NQR_line_MHz": 1.35}, "Mo3": {"Vzz_1e21_V_per_m2": -5.63, "asymmetry": 0.54, "isotope": "95Mo", "quadrupole_coupling_size_MHz": 3.0, "highest_NQR_line_MHz": 0.855}, "Mo4": {"Vzz_1e21_V_per_m2": -5.29, "asymmetry": 0.71, "isotope": "95Mo", "quadrupole_coupling_size_MHz": 2.81, "highest_NQR_line_MHz": 0.781}, "Mo5": {"Vzz_1e21_V_per_m2": 4.85, "asymmetry": 0.86, "isotope": "95Mo", "quadrupole_coupling_size_MHz": 2.58, "highest_NQR_line_MHz": 0.698}, "O1": {"Vzz_1e21_V_per_m2": 1.16, "asymmetry": 0.86, "Vzz_axis": "at 36° to its shortest bond (to Mo)", "isotope": "17O", "quadrupole_coupling_size_MHz": 0.719, "highest_NQR_line_MHz": 0.194}, "O2": {"Vzz_1e21_V_per_m2": -2.3, "asymmetry": 0.68, "Vzz_axis": "at 81° to its shortest bond (to Mo)", "isotope": "17O", "quadrupole_coupling_size_MHz": 1.42, "highest_NQR_line_MHz": 0.396}, "O3": {"Vzz_1e21_V_per_m2": 4.34, "asymmetry": 0.95, "Vzz_axis": "at 12° to its shortest bond (to Mo)", "isotope": "17O", "quadrupole_coupling_size_MHz": 2.68, "highest_NQR_line_MHz": 0.716}, "O4": {"Vzz_1e21_V_per_m2": 3.07, "asymmetry": 0.99, "isotope": "17O", "quadrupole_coupling_size_MHz": 1.9, "highest_NQR_line_MHz": 0.504}, "O5": {"Vzz_1e21_V_per_m2": -3.73, "asymmetry": 0.8, "Vzz_axis": "at 68° to its shortest bond (to Mo)", "isotope": "17O", "quadrupole_coupling_size_MHz": 2.31, "highest_NQR_line_MHz": 0.632}, "O6": {"Vzz_1e21_V_per_m2": -4.84, "asymmetry": 0.77, "Vzz_axis": "at 77° to its shortest bond (to Mo)", "isotope": "17O", "quadrupole_coupling_size_MHz": 2.99, "highest_NQR_line_MHz": 0.823}, "O7": {"Vzz_1e21_V_per_m2": -1.0, "asymmetry": 0.75, "Vzz_axis": "at 60° to its shortest bond (to Mo)", "isotope": "17O", "quadrupole_coupling_size_MHz": 0.619, "highest_NQR_line_MHz": 0.17}, "O8": {"Vzz_1e21_V_per_m2": 1.42, "asymmetry": 0.34, "Vzz_axis": "at 27° to its shortest bond (to Mo)", "isotope": "17O", "quadrupole_coupling_size_MHz": 0.881, "highest_NQR_line_MHz": 0.259}}}, "ground_state": {"method": "r²SCAN+U", "program": "our DFT code", "energy_above_hull_meV_per_atom": 228, "magnetic_order": "antiferromagnetic"}, "notes_on_the_results": {"notes": ["By Löwdin's projections, O3's p orbital along the axis of Vzz holds 1.58 electrons, and the two across it 1.71 each on average; O5's p orbital along the axis of Vzz holds 1.72 electrons, and the two across it 1.62 each on average; O6's p orbital along the axis of Vzz holds 1.75 electrons, and the two across it 1.62 each on average. These counts move charge from anions to cations, so they compare only between sites with like neighbours, and to about 0.03 electron. In our tests an imbalance of under 0.2 electron followed the gradient poorly.", "Where the asymmetry is near 1, Vzz's sign and axis say little.", "The remaining notes are on the crystal's structure and ground state.", "Another structure of this formula, one from the Materials Project in space group P2_1/c too but with its atoms arranged differently, lies 5 meV per atom below the crystal.", "The lowest calculated mixture of competing phases rests on the fitted energy of Mo, with which that metal's compounds are usually off by 0.1 eV for each of its atoms, and seldom by over 0.3. Alloys and other metal-rich compounds of Mo are left out in r²SCAN+U, and one of them might lower the mixture.", "The electrons with a U may settle in several states, and this is the lowest that a search found in this cell.", "A U works against bonds between atoms of Mo or W, and favours moments in their place. In this crystal, atoms of Mo or W have moments, and their polyhedra share edges or faces. Not all such neighbours really bond. But if these do, their moments, their couplings and the gap may be false, and a form with shorter bonds may be more stable. An oxide may also seem much more stable than it is: of 36 with such moments, the U lowered the energy above the hull in 28, and by over 100 meV per atom in 11."]}, "run_times": {"this_property": ["Our DFT code, r²SCAN+U single point with electric field gradients (56 atoms, 60 k-points, spin-polarised): 5.6 min on 16 vCPUs (Intel Xeon).", "Our DFT code, r²SCAN+U single point (56 atoms, 60 k-points, spin-polarised): 10 min on 16 vCPUs (Intel Xeon).", "Together these used 4.2 vCPU-hours."]}}